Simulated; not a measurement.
{"formula": "LaNi2SnGe", "space_group": "P4/nmm", "property": "orbital make-up of the electronic states", "method": {"name": "r²SCAN, with Löwdin's projections of the states", "program": "our DFT code", "known_error": "In our tests on 61 crystals, our DFT code and VASP agreed within 0.05 eV on a centre and 1 point on a share nine times in ten, but another choice of orbitals often changes a share by 10 to 60% of itself, and typically moves a centre by 0.1 eV, or by 0.3 for an early metal's d and 0.7 for a metal's p."}, "notes": ["Our DFT code projects the states on free atoms' orbitals, made orthogonal by Löwdin's method, and our own script averages over energy, so counts and shares are approximate.", "A shell's centre is the mean energy of the middle 80% of its filled states, over all its element's atoms, and its marks are the means around their 10% and 90% points. Its count includes its share of the bonds, so a formally empty shell has one too.", "Energies are from the Fermi level, and states are counted down to −12 eV, or −17 for La 5d, Sn 5s, Sn 5p, Ge 4s and Ge 4p. A shell may have gaps between its marks, so its centre is a mean and needn't be a level. Weight in a distant band can pull a mark far out, and the centre too.", "Densities of states are of both spins, and are converged to about 5%, except beside narrow peaks and in dips. Those at the Fermi level are averaged over about 0.1 eV, so beside a steep edge they take in its tail.", "The rest of the states lies in shells that aren't named, such as most elements' outer s, or in no orbital, as between the atoms. Most metals' empty p shells aren't projected on, so their neighbours' counts and shares take in part of that weight.", "The d shell of La is wide enough to take in part of the neighbours' states, so its weight in the filled states and at the Fermi level can be too high.", "The f shell of La is empty in the free atom, so its count is mixed in from other states, and its weight in the filled states and at the Fermi level depends much on the projection.", "These states are calculated without spin–orbit coupling, which would split Sn 5p."], "structure": {"origin_choice": 2, "cell": {"a": 4.297, "c": 10.053}, "sites": [["La", "2c", 0.25, 0.25, 0.2291], ["Ni", "2a", 0.75, 0.25, 0], ["Ni", "2c", 0.25, 0.25, 0.6469], ["Sn", "2b", 0.75, 0.25, 0.5], ["Ge", "2c", 0.25, 0.25, 0.8844]], "relaxed_in": "r²SCAN", "starting_structure": "a calculated one from the Open Quantum Materials Database"}, "values": {"filled_shells": {"La 5d": {"electrons_per_atom": 2.2, "centre_eV": -2.64, "lower_mark_eV": -7.7, "upper_mark_eV": -0.3}, "La 4f": {"electrons_per_atom": 0.2, "centre_eV": -1.78, "lower_mark_eV": -4.6, "upper_mark_eV": -0.3}, "Ni 3d": {"electrons_per_atom": 8.9, "centre_eV": -1.83, "lower_mark_eV": -3.1, "upper_mark_eV": -0.8}, "Sn 5s": {"electrons_per_atom": 1.3, "centre_eV": -7.89, "lower_mark_eV": -10.5, "upper_mark_eV": -3.3}, "Sn 5p": {"electrons_per_atom": 2.8, "centre_eV": -3.46, "lower_mark_eV": -7.9, "upper_mark_eV": -0.7}, "Ge 4s": {"electrons_per_atom": 1.4, "centre_eV": -8.93, "lower_mark_eV": -9.7, "upper_mark_eV": -5.8}, "Ge 4p": {"electrons_per_atom": 3.1, "centre_eV": -3.04, "lower_mark_eV": -4.9, "upper_mark_eV": -0.7}}, "states_at_the_fermi_level_per_eV_per_atom": 0.62, "mean_states_per_eV_per_atom_in_ranges_from_the_fermi_level": {"−1.5 to 0 eV": 0.97, "−0.3 to 0 eV": 0.67, "0 to 0.3 eV": 0.55, "0 to 1.5 eV": 0.4}, "shares_at_the_fermi_level_percent": {"Ni 3d": 42, "La 5d": 23, "Ge 4p": 17, "Sn 5p": 8, "La 4f": 3, "Sn 5s": 1, "Ge 4s": 1, "the rest": 6}, "states_at_the_fermi_level_per_eV_per_atom_of_its_element": {"La 5d": 0.71, "La 4f": 0.085, "Ni 3d": 0.65, "Sn 5s": 0.028, "Sn 5p": 0.26, "Ge 4s": 0.027, "Ge 4p": 0.52}}, "ground_state": {"method": "r²SCAN", "program": "our DFT code", "energy_above_hull_meV_per_atom": 0, "magnetic_order": "none"}, "notes_on_the_results": {"notes": ["Within 1.5 eV of the Fermi level the density of states, per eV and atom and averaged over about 0.1 eV, is highest (2.46) at the lower end of that range. Within 1.5 eV of the Fermi level it is lowest (0.15) at +1.45 eV."]}, "run_times": {"this_property": ["Our DFT code, r²SCAN single point with density of states (10 atoms, 256 k-points, 1,575-point k-mesh for the density of states): 20 s on 16 vCPUs (AMD EPYC)."]}}